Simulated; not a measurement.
{"material": "amorphous Hf₀.₈B₀.₂O₁.₉ on Si", "family": "amorphous insulators on silicon, germanium and other cubic channels", "design": {"channel": "Si", "host": "Hf", "guest": "B", "share": 0.2, "nitrogen": 0}, "what": "one periodic stack of amorphous Hf₀.₈B₀.₂O₁.₉ and Si(001), with two interfaces", "formula": "Hf32B8O92Si88", "method": "A stack is periodic, with two abrupt interfaces on Si(001), and has no native oxide, interlayer, hydrogen or fixed charge. The insulator has just enough extra anions to take the electrons of the faces' cut bonds. The insulator was melted and quenched between the faces by the learned potential PET-MAD, with every mass set to 25 u, under restraints that keep the channel whole, its back bonds free of anions, the anions apart and the film unpolarised. Then r²SCAN relaxed it for up to about eight steps at one k-point, with the channel's inner planes held, and lined up the two sides by the potentials at their atoms. The insulator's edges are medians over 6 cells of the glass alone, which PET-MAD quenched and r²SCAN relaxed. They are from PBE0 with 1/ε∞ of exact exchange, in one snapshot of PET-MAD's zero-point and 300 K vibrations. The channel's edges are HSE06's at r²SCAN's lattice, with the valence edge raised as spin–orbit coupling raises r²SCAN's. The code is our DFT code, but for the channel's lattice and spin–orbit shift and the glass's ε∞, which are VASP's.", "check_against_measurements": {"summary": "This method failed its check, against internal photoemission from one group on 12 channels and photoemission from seven groups on silicon. Between channels, a change in the insulator's conduction edge over the channel's valence edge was 0.68 eV off (root mean square), where 0.5 was allowed and predicting no change gives 0.70. A change of insulator was 0.69 eV off for electrons, against 0.64, and 0.87 for holes, against 0.92. Without silica, both were about twice as far off as predicting no change. Against internal photoemission, the conduction edges of insulators other than silica lay 0.5 eV too low on silicon, on average, and 0.5 eV too high on germanium. Barriers for holes were 0.7 eV too high on average, and Al₂O₃'s and HfO₂'s on silicon 0.9 to 2.3 eV too high. Nine of the alloy channels weren't compared, SiGe among them. The channel's gap, which the barrier for electrons subtracts, is unchecked, as are the density, the permittivity and the bonds.", "properties": {}}, "caveats": ["The potential feels no long-range field, and it sets where the ions near the interface end up, and so the interface's dipole. Melting eight pairs again in r²SCAN moved their mean barriers by up to 0.7 eV, and the standard errors leave that out.", "A stack has a gap if r²SCAN gives it over 0.3 eV at its one k-point. The others are averaged in, and the mean is unsound if they are the majority.", "By our own rule, a cell is partly crystallised if its cations' strongest Bragg peak is over half a perfect crystal's. Glassy ones have 0.15 to 0.4 of it, and some lie between.", "The hybrid's gaps of these glasses can miss those of real films by about 2 eV either way. Silica's is 9.9 eV against a measured 8.9 (Afanas'ev and Stesmans, 2000)."], "against_photoemission": "This very pair wasn't compared. In the check's HfO₂ on Si, the insulator's conduction edge over the channel's valence edge is 0.65 eV below the median of 3 series of measurements (whose values span 0.1 eV), and the barrier for holes is 1.12 eV above the median of 6 series of measurements (whose values span 0.6 eV). In the check's Hf₀.₉Si₀.₁O₂ on Si, the insulator's conduction edge over the channel's valence edge is 0.25 eV below one group's measured value, and the barrier for holes is 0.63 eV above one group's measured value. This design may miss by another amount.", "this_stack": {"electron_barrier_ev": 2.659, "hole_barrier_ev": 2.546, "r2scan_gap_at_one_k_point_ev": 0.06}, "mean_of_all_stacks": {"electron_barrier_ev": 1.719, "hole_barrier_ev": 3.484, "percent_with_a_gap": 80.0}, "partly_crystallised": false, "strongest_bragg_peak_of_the_cations": 0.204, "mean_atom_of_the_channel_faces": {"bonds_to_insulator_anions": 1.875, "bonds_to_insulator_cations": 0.0, "bonds_along_the_face": 0.125, "share_with_under_four_bonds": 0.0}, "largest_force_left_ev_angstrom": 0.267, "quench_ps": 13.8, "structure_from_learned_potential": {"lattice_angstrom": [[10.88, 0.0, 0.0], [0.0, 10.88, 0.0], [0.0, 0.0, 31.74]], "sites_fractional": [["Si", 0.9706, 0.974, 0.4324], ["Si", 0.2611, 0.2738, 0.4244], ["Si", 0.9738, 0.4751, 0.428], ["Si", 0.2648, 0.7693, 0.4337], ["Si", 0.4725, 0.9771, 0.4324], ["Si", 0.7606, 0.2737, 0.4304], ["Si", 0.475, 0.4754, 0.4279], ["Si", 0.7564, 0.7692, 0.4301], ["Si", 0.117, 0.3767, 0.3834], ["Si", 0.3716, 0.122, 0.3874], ["Si", 0.1203, 0.8726, 0.3895], ["Si", 0.3706, 0.6278, 0.3889], ["Si", 0.6207, 0.3737, 0.3849], ["Si", 0.8686, 0.1228, 0.3899], ["Si", 0.618, 0.8775, 0.3872], ["Si", 0.868, 0.625, 0.3879], ["Si", 0.9952, 0.2436, 0.3436], ["Si", 0.2448, 0.9981, 0.3445], ["Si", 0.9984, 0.7473, 0.3446], ["Si", 0.2485, 0.5027, 0.3434], ["Si", 0.4977, 0.2448, 0.3432], ["Si", 0.7464, 0.0007, 0.3443], ["Si", 0.4987, 0.7476, 0.3441], ["Si", 0.7469, 0.5012, 0.3432], ["Si", 0.125, 0.125, 0.2999], ["Si", 0.375, 0.375, 0.2999], ["Si", 0.125, 0.625, 0.2999], ["Si", 0.375, 0.875, 0.2999], ["Si", 0.625, 0.125, 0.2999], ["Si", 0.875, 0.375, 0.2999], ["Si", 0.625, 0.625, 0.2999], ["Si", 0.875, 0.875, 0.2999], ["Si", 0.0, 0.0, 0.2571], ["Si", 0.25, 0.25, 0.2571], ["Si", 0.0, 0.5, 0.2571], ["Si", 0.25, 0.75, 0.2571], ["Si", 0.5, 0.0, 0.2571], ["Si", 0.75, 0.25, 0.2571], ["Si", 0.5, 0.5, 0.2571], ["Si", 0.75, 0.75, 0.2571], ["Si", 0.125, 0.375, 0.2142], ["Si", 0.375, 0.125, 0.2142], ["Si", 0.125, 0.875, 0.2142], ["Si", 0.375, 0.625, 0.2142], ["Si", 0.625, 0.375, 0.2142], ["Si", 0.875, 0.125, 0.2142], ["Si", 0.625, 0.875, 0.2142], ["Si", 0.875, 0.625, 0.2142], ["Si", 0.0, 0.25, 0.1714], ["Si", 0.25, 0.0, 0.1714], ["Si", 0.0, 0.75, 0.1714], ["Si", 0.25, 0.5, 0.1714], ["Si", 0.5, 0.25, 0.1714], ["Si", 0.75, 0.0, 0.1714], ["Si", 0.5, 0.75, 0.1714], ["Si", 0.75, 0.5, 0.1714], ["Si", 0.125, 0.125, 0.1285], ["Si", 0.375, 0.375, 0.1285], ["Si", 0.125, 0.625, 0.1285], ["Si", 0.375, 0.875, 0.1285], ["Si", 0.625, 0.125, 0.1285], ["Si", 0.875, 0.375, 0.1285], ["Si", 0.625, 0.625, 0.1285], ["Si", 0.875, 0.875, 0.1285], ["Si", 0.997, 0.9981, 0.0864], ["Si", 0.2568, 0.2467, 0.0843], ["Si", 0.0028, 0.4942, 0.0866], ["Si", 0.2538, 0.7514, 0.0879], ["Si", 0.5049, 0.9926, 0.0841], ["Si", 0.7554, 0.2479, 0.0859], ["Si", 0.5024, 0.4967, 0.085], ["Si", 0.7542, 0.7504, 0.0832], ["Si", 0.1307, 0.3763, 0.043], ["Si", 0.3792, 0.1136, 0.0409], ["Si", 0.1232, 0.869, 0.0465], ["Si", 0.3809, 0.6336, 0.045], ["Si", 0.6342, 0.3716, 0.0428], ["Si", 0.8778, 0.1229, 0.0421], ["Si", 0.6325, 0.8765, 0.0372], ["Si", 0.8851, 0.6184, 0.0427], ["Si", 0.0205, 0.2338, 0.0007], ["Si", 0.2162, 0.013, 0.0018], ["Si", 0.0566, 0.6991, 0.0051], ["Si", 0.2269, 0.5395, 0.0057], ["Si", 0.5343, 0.2186, 0.0024], ["Si", 0.7474, 0.019, 0.9924], ["Si", 0.5203, 0.7293, 0.9958], ["Si", 0.7368, 0.5207, 0.9989], ["O", 0.4977, 0.6026, 0.7168], ["O", 0.5391, 0.3795, 0.6518], ["O", 0.5882, 0.619, 0.8474], ["Hf", 0.3551, 0.5546, 0.5808], ["O", 0.7832, 0.5106, 0.6253], ["Hf", 0.289, 0.2449, 0.7676], ["O", 0.689, 0.2452, 0.4752], ["O", 0.3613, 0.02, 0.8961], ["O", 0.3497, 0.9228, 0.6612], ["O", 0.6673, 0.0029, 0.8748], ["Hf", 0.1157, 0.7543, 0.7162], ["O", 0.3593, 0.1601, 0.6503], ["O", 0.2673, 0.425, 0.7942], ["O", 0.5897, 0.9665, 0.8062], ["O", 0.8991, 0.5647, 0.887], ["O", 0.0004, 0.8085, 0.7728], ["O", 0.5384, 0.4835, 0.5613], ["Hf", 0.4335, 0.7747, 0.6858], ["O", 0.1998, 0.2266, 0.8272], ["Hf", 0.1068, 0.6224, 0.5175], ["Hf", 0.304, 0.0475, 0.6042], ["O", 0.8135, 0.8341, 0.6474], ["Hf", 0.3533, 0.1717, 0.8665], ["Hf", 0.9936, 0.9508, 0.6383], ["O", 0.0287, 0.1151, 0.7794], ["O", 0.7508, 0.0104, 0.7568], ["O", 0.8602, 0.1844, 0.8841], ["O", 0.6601, 0.2516, 0.5614], ["B", 0.6995, 0.8948, 0.646], ["Hf", 0.0127, 0.1504, 0.8416], ["O", 0.2521, 0.4691, 0.5326], ["O", 0.4281, 0.6363, 0.7988], ["O", 0.1175, 0.5965, 0.8434], ["O", 0.9768, 0.7462, 0.5243], ["O", 0.0108, 0.3388, 0.8516], ["Hf", 0.7151, 0.5788, 0.8935], ["O", 0.8156, 0.9723, 0.9502], ["O", 0.508, 0.8444, 0.8606], ["O", 0.4547, 0.2497, 0.5169], ["O", 0.0086, 0.0125, 0.4801], ["O", 0.5105, 0.2631, 0.8811], ["Hf", 0.0621, 0.643, 0.9037], ["O", 0.5432, 0.5501, 0.9205], ["O", 0.7594, 0.7621, 0.8928], ["O", 0.1239, 0.1279, 0.9916], ["O", 0.4006, 0.1288, 0.8082], ["O", 0.5408, 0.5037, 0.4744], ["Hf", 0.6074, 0.6452, 0.5219], ["Hf", 0.8248, 0.6485, 0.6634], ["O", 0.5933, 0.8254, 0.6465], ["O", 0.212, 0.7136, 0.4769], ["Hf", 0.1231, 0.7634, 0.8172], ["O", 0.8685, 0.3739, 0.4424], ["O", 0.2993, 0.4338, 0.6222], ["Hf", 0.8431, 0.9167, 0.8888], ["O", 0.6338, 0.5876, 0.7759], ["O", 0.2008, 0.228, 0.4687], ["O", 0.0411, 0.9314, 0.7041], ["Hf", 0.3879, 0.9501, 0.7791], ["O", 0.4195, 0.6809, 0.6232], ["O", 0.8963, 0.9877, 0.8301], ["Hf", 0.4344, 0.6895, 0.8905], ["B", 0.5864, 0.9339, 0.8498], ["O", 0.8623, 0.8692, 0.4466], ["Hf", 0.2319, 0.039, 0.6984], ["O", 0.4837, 0.0029, 0.5725], ["O", 0.2317, 0.9312, 0.9608], ["O", 0.2502, 0.736, 0.899], ["O", 0.7123, 0.6265, 0.7088], ["O", 0.1848, 0.208, 0.7189], ["O", 0.2731, 0.3094, 0.8987], ["Hf", 0.6851, 0.2133, 0.8649], ["O", 0.6386, 0.1228, 0.9834], ["O", 0.6542, 0.7592, 0.5658], ["O", 0.4816, 0.8451, 0.7398], ["Hf", 0.6771, 0.3652, 0.6153], ["Hf", 0.1869, 0.4198, 0.8539], ["B", 0.1931, 0.779, 0.5988], ["Hf", 0.5958, 0.3609, 0.5147], ["O", 0.1955, 0.6663, 0.5767], ["O", 0.9568, 0.2898, 0.96], ["O", 0.9758, 0.4979, 0.5519], ["O", 0.5265, 0.0269, 0.4764], ["O", 0.3657, 0.3759, 0.4413], ["O", 0.3448, 0.5249, 0.8754], ["O", 0.2799, 0.6719, 0.6991], ["Hf", 0.9127, 0.9169, 0.523], ["O", 0.1774, 0.6555, 0.7674], ["O", 0.634, 0.6299, 0.9958], ["O", 0.2774, 0.8659, 0.5844], ["O", 0.6888, 0.7208, 0.4725], ["O", 0.7433, 0.9875, 0.5281], ["O", 0.147, 0.0517, 0.6382], ["Hf", 0.4909, 0.8156, 0.5872], ["O", 0.3039, 0.5005, 0.9644], ["O", 0.038, 0.5253, 0.4698], ["O", 0.44, 0.6987, 0.5388], ["O", 0.091, 0.4657, 0.9144], ["B", 0.5497, 0.6148, 0.8068], ["O", 0.9813, 0.6518, 0.6915], ["Hf", 0.2129, 0.9212, 0.8984], ["O", 0.4684, 0.7602, 0.9498], ["B", 0.7771, 0.1098, 0.6514], ["O", 0.689, 0.0192, 0.6421], ["O", 0.4714, 0.2936, 0.9657], ["O", 0.2552, 0.8876, 0.8273], ["B", 0.6784, 0.0505, 0.7885], ["O", 0.0253, 0.8162, 0.8733], ["O", 0.887, 0.0758, 0.6662], ["Hf", 0.4125, 0.4142, 0.923], ["Hf", 0.332, 0.558, 0.7526], ["O", 0.2375, 0.8988, 0.7425], ["O", 0.0183, 0.7321, 0.9573], ["O", 0.3701, 0.8723, 0.4447], ["Hf", 0.9184, 0.3774, 0.9054], ["O", 0.2432, 0.17, 0.5633], ["O", 0.9655, 0.9705, 0.5776], ["O", 0.7386, 0.3902, 0.8759], ["O", 0.7558, 0.4963, 0.5265], ["B", 0.6131, 0.6046, 0.7336], ["Hf", 0.3735, 0.3328, 0.6657], ["Hf", 0.9306, 0.9786, 0.7628], ["O", 0.3757, 0.0888, 0.7361], ["O", 0.0982, 0.0584, 0.8854], ["B", 0.8682, 0.4981, 0.5388], ["O", 0.3677, 0.3814, 0.7266], ["Hf", 0.2765, 0.2891, 0.5205], ["Hf", 0.5973, 0.0831, 0.53], ["O", 0.6866, 0.166, 0.8055], ["O", 0.1123, 0.7973, 0.6311], ["O", 0.7497, 0.2294, 0.6447], ["O", 0.7809, 0.4874, 0.9518]]}, "structure_after_r2scan": {"lattice_angstrom": [[10.88, 0.0, 0.0], [0.0, 10.88, 0.0], [0.0, 0.0, 31.74]], "sites_fractional": [["Si", 0.9695, 0.9774, 0.4325], ["Si", 0.26, 0.2777, 0.4219], ["Si", 0.974, 0.4763, 0.4276], ["Si", 0.2649, 0.7752, 0.432], ["Si", 0.4725, 0.9822, 0.4297], ["Si", 0.7577, 0.2778, 0.4319], ["Si", 0.4743, 0.4799, 0.4277], ["Si", 0.7528, 0.774, 0.4298], ["Si", 0.1153, 0.3802, 0.3816], ["Si", 0.3708, 0.1255, 0.3854], ["Si", 0.1186, 0.877, 0.3887], ["Si", 0.3702, 0.6309, 0.388], ["Si", 0.6194, 0.3759, 0.3851], ["Si", 0.8665, 0.1265, 0.3904], ["Si", 0.6172, 0.8802, 0.3853], ["Si", 0.8663, 0.6276, 0.3883], ["Si", 0.9943, 0.2438, 0.3435], ["Si", 0.2449, 0.9985, 0.3439], ["Si", 0.9983, 0.7478, 0.3449], ["Si", 0.2498, 0.5042, 0.343], ["Si", 0.4994, 0.2467, 0.3429], ["Si", 0.7483, 0.0022, 0.3441], ["Si", 0.4989, 0.7482, 0.3435], ["Si", 0.7478, 0.5014, 0.3436], ["Si", 0.125, 0.125, 0.2999], ["Si", 0.375, 0.375, 0.2999], ["Si", 0.125, 0.625, 0.2999], ["Si", 0.375, 0.875, 0.2999], ["Si", 0.625, 0.125, 0.2999], ["Si", 0.875, 0.375, 0.2999], ["Si", 0.625, 0.625, 0.2999], ["Si", 0.875, 0.875, 0.2999], ["Si", 0.0, 0.0, 0.2571], ["Si", 0.25, 0.25, 0.2571], ["Si", 0.0, 0.5, 0.2571], ["Si", 0.25, 0.75, 0.2571], ["Si", 0.5, 0.0, 0.2571], ["Si", 0.75, 0.25, 0.2571], ["Si", 0.5, 0.5, 0.2571], ["Si", 0.75, 0.75, 0.2571], ["Si", 0.125, 0.375, 0.2142], ["Si", 0.375, 0.125, 0.2142], ["Si", 0.125, 0.875, 0.2142], ["Si", 0.375, 0.625, 0.2142], ["Si", 0.625, 0.375, 0.2142], ["Si", 0.875, 0.125, 0.2142], ["Si", 0.625, 0.875, 0.2142], ["Si", 0.875, 0.625, 0.2142], ["Si", 0.0, 0.25, 0.1714], ["Si", 0.25, 0.0, 0.1714], ["Si", 0.0, 0.75, 0.1714], ["Si", 0.25, 0.5, 0.1714], ["Si", 0.5, 0.25, 0.1714], ["Si", 0.75, 0.0, 0.1714], ["Si", 0.5, 0.75, 0.1714], ["Si", 0.75, 0.5, 0.1714], ["Si", 0.125, 0.125, 0.1285], ["Si", 0.375, 0.375, 0.1285], ["Si", 0.125, 0.625, 0.1285], ["Si", 0.375, 0.875, 0.1285], ["Si", 0.625, 0.125, 0.1285], ["Si", 0.875, 0.375, 0.1285], ["Si", 0.625, 0.625, 0.1285], ["Si", 0.875, 0.875, 0.1285], ["Si", 0.9997, 0.9943, 0.0862], ["Si", 0.2572, 0.2469, 0.0851], ["Si", 0.0034, 0.4937, 0.0866], ["Si", 0.2575, 0.7482, 0.0871], ["Si", 0.507, 0.9911, 0.0844], ["Si", 0.7562, 0.2478, 0.0856], ["Si", 0.505, 0.4954, 0.0844], ["Si", 0.7538, 0.7516, 0.083], ["Si", 0.1317, 0.3748, 0.0432], ["Si", 0.3844, 0.118, 0.0427], ["Si", 0.1245, 0.8644, 0.0456], ["Si", 0.3819, 0.6275, 0.043], ["Si", 0.6387, 0.3739, 0.0412], ["Si", 0.8802, 0.1216, 0.0428], ["Si", 0.6305, 0.8748, 0.0356], ["Si", 0.8909, 0.6256, 0.0432], ["Si", 0.0252, 0.2294, 0.0016], ["Si", 0.2244, 0.015, 0.0058], ["Si", 0.0636, 0.6935, 0.0025], ["Si", 0.2274, 0.5321, 0.0041], ["Si", 0.5372, 0.22, 0.0017], ["Si", 0.7494, 0.021, 0.9936], ["Si", 0.5196, 0.7241, 0.9933], ["Si", 0.7461, 0.5282, 1.0], ["O", 0.5065, 0.6283, 0.7183], ["O", 0.519, 0.3918, 0.6479], ["O", 0.6101, 0.6176, 0.8486], ["Hf", 0.3494, 0.5705, 0.5807], ["O", 0.7842, 0.5045, 0.6277], ["Hf", 0.3007, 0.2621, 0.7637], ["O", 0.6884, 0.2551, 0.4774], ["O", 0.3737, 0.0163, 0.8903], ["O", 0.3908, 0.941, 0.6445], ["O", 0.6807, 0.9941, 0.8791], ["Hf", 0.118, 0.7557, 0.7195], ["O", 0.364, 0.1768, 0.6389], ["O", 0.2669, 0.4373, 0.7932], ["O", 0.5972, 0.9783, 0.8106], ["O", 0.8748, 0.5296, 0.8722], ["O", 0.0288, 0.8194, 0.7777], ["O", 0.5293, 0.505, 0.5596], ["Hf", 0.4139, 0.7858, 0.6858], ["O", 0.1954, 0.2272, 0.8162], ["Hf", 0.1042, 0.63, 0.5158], ["Hf", 0.2995, 0.0616, 0.5929], ["O", 0.8174, 0.8286, 0.6459], ["Hf", 0.3311, 0.1671, 0.8608], ["Hf", 0.9968, 0.9555, 0.6399], ["O", 0.0213, 0.1172, 0.7738], ["O", 0.7524, 0.0229, 0.7599], ["O", 0.8701, 0.1723, 0.884], ["O", 0.6573, 0.2676, 0.5634], ["B", 0.7007, 0.8828, 0.6477], ["Hf", 0.0211, 0.1507, 0.8365], ["O", 0.2519, 0.4844, 0.5296], ["O", 0.4456, 0.6406, 0.8032], ["O", 0.1046, 0.6142, 0.8446], ["O", 0.9705, 0.7518, 0.5201], ["O", 0.0159, 0.3327, 0.8508], ["Hf", 0.7153, 0.5646, 0.8984], ["O", 0.8247, 0.9749, 0.9523], ["O", 0.5327, 0.8343, 0.8616], ["O", 0.4558, 0.267, 0.5153], ["O", 0.0069, 0.0149, 0.4801], ["O", 0.4977, 0.252, 0.8811], ["Hf", 0.9997, 0.6498, 0.8963], ["O", 0.5387, 0.5326, 0.918], ["O", 0.8164, 0.7471, 0.8971], ["O", 0.1294, 0.124, 0.9908], ["O", 0.4161, 0.1607, 0.8047], ["O", 0.5395, 0.5124, 0.4731], ["Hf", 0.6, 0.6673, 0.5241], ["Hf", 0.8388, 0.6461, 0.6632], ["O", 0.5966, 0.8113, 0.6478], ["O", 0.209, 0.7206, 0.4745], ["Hf", 0.159, 0.7807, 0.8212], ["O", 0.8684, 0.376, 0.4415], ["O", 0.2841, 0.449, 0.6203], ["Hf", 0.863, 0.9238, 0.8911], ["O", 0.6515, 0.6229, 0.7756], ["O", 0.1987, 0.2333, 0.4657], ["O", 0.0052, 0.9093, 0.7047], ["Hf", 0.4246, 0.9765, 0.777], ["O", 0.4028, 0.6972, 0.6232], ["O", 0.9066, 0.9866, 0.8311], ["Hf", 0.4426, 0.6821, 0.8856], ["B", 0.6, 0.9307, 0.853], ["O", 0.86, 0.874, 0.4435], ["Hf", 0.2812, 0.0593, 0.6851], ["O", 0.4771, 0.0175, 0.5648], ["O", 0.2554, 0.9339, 0.9649], ["O", 0.2806, 0.7733, 0.8769], ["O", 0.722, 0.6437, 0.7073], ["O", 0.2222, 0.2335, 0.7055], ["O", 0.2616, 0.3123, 0.8924], ["Hf", 0.6767, 0.199, 0.8736], ["O", 0.6428, 0.1256, 0.9812], ["O", 0.6518, 0.7825, 0.5658], ["O", 0.4909, 0.8635, 0.7355], ["Hf", 0.6707, 0.362, 0.6205], ["Hf", 0.1793, 0.4393, 0.8525], ["B", 0.1845, 0.7921, 0.5945], ["Hf", 0.5966, 0.3808, 0.5174], ["O", 0.1911, 0.6794, 0.5724], ["O", 0.963, 0.2825, 0.96], ["O", 0.9731, 0.5121, 0.5521], ["O", 0.5289, 0.0402, 0.4718], ["O", 0.3627, 0.3809, 0.4397], ["O", 0.3355, 0.5299, 0.8754], ["O", 0.2799, 0.6557, 0.7], ["Hf", 0.9084, 0.9233, 0.5238], ["O", 0.2067, 0.6776, 0.7719], ["O", 0.6395, 0.6312, 0.9898], ["O", 0.2596, 0.8837, 0.5785], ["O", 0.6817, 0.7332, 0.4719], ["O", 0.7423, 0.0039, 0.5246], ["O", 0.1547, 0.0526, 0.6361], ["Hf", 0.4872, 0.8378, 0.592], ["O", 0.2962, 0.487, 0.962], ["O", 0.0425, 0.5225, 0.4688], ["O", 0.4359, 0.7223, 0.541], ["O", 0.0696, 0.4829, 0.9115], ["B", 0.5696, 0.6283, 0.808], ["O", 0.9937, 0.6437, 0.6927], ["Hf", 0.225, 0.9286, 0.9045], ["O", 0.465, 0.7485, 0.9467], ["B", 0.7659, 0.1054, 0.6537], ["O", 0.6846, 0.0079, 0.6465], ["O", 0.4655, 0.2884, 0.9652], ["O", 0.2768, 0.9184, 0.8057], ["B", 0.6903, 0.0638, 0.7934], ["O", 0.0457, 0.8403, 0.8786], ["O", 0.8852, 0.0862, 0.661], ["Hf", 0.4061, 0.4017, 0.9205], ["Hf", 0.3484, 0.5682, 0.7537], ["O", 0.2557, 0.8896, 0.7103], ["O", 0.0354, 0.7244, 0.9539], ["O", 0.3711, 0.8777, 0.4425], ["Hf", 0.9193, 0.3611, 0.9045], ["O", 0.2306, 0.1894, 0.5566], ["O", 0.962, 0.9702, 0.5782], ["O", 0.727, 0.3672, 0.8907], ["O", 0.7524, 0.5168, 0.5274], ["B", 0.624, 0.6335, 0.7334], ["Hf", 0.3512, 0.3456, 0.6644], ["Hf", 0.931, 0.9725, 0.7621], ["O", 0.3929, 0.1038, 0.7328], ["O", 0.1418, 0.0748, 0.8769], ["B", 0.8638, 0.5161, 0.5409], ["O", 0.3834, 0.3982, 0.726], ["Hf", 0.2774, 0.3074, 0.5155], ["Hf", 0.5976, 0.1008, 0.5256], ["O", 0.6977, 0.1741, 0.813], ["O", 0.1079, 0.8016, 0.6279], ["O", 0.7202, 0.2218, 0.6521], ["O", 0.806, 0.5025, 0.9537]]}, "definitions": "The barrier for holes is the channel's valence edge less the insulator's, and that for electrons is the insulator's conduction edge less the channel's. By our own rule, the glass's valence edge passes over one filled level for every 20 anions, which in oxides usually puts it 0.2 to 0.7 eV under the highest, and with nitrogen can put it further. Its conduction edge passes over up to as many empty levels that are spread over fewer than ten atoms.", "run_times": ["r²SCAN and HSE06 on the channel's crystal in our DFT code (8 atoms): 26 s on 16 vCPUs (Intel Xeon).", "melt, quench and vibrations of the glass with PET-MAD, 6 runs (116 atoms): 1,076 to 4,463 s each on 4 vCPUs (AMD EPYC, Intel Xeon).", "r²SCAN relaxation of the glass in our DFT code, 6 runs (116 atoms): 196 to 1,174 s each on 16 vCPUs (AMD EPYC, Intel Xeon).", "levels of the glass in our DFT code, once with HSE06 and twice with dielectric-dependent PBE0, 6 runs (116 atoms): 834 to 1,668 s each on 16 vCPUs (Intel Xeon).", "melt and quench of the insulator on the channel with PET-MAD, 10 runs (220 atoms): 601 to 1,314 s each on 16 vCPUs (AMD EPYC, Intel Xeon).", "r²SCAN relaxation of the stack in our DFT code, 10 runs (220 atoms): 128 to 435 s each on 16 vCPUs (AMD EPYC, Intel Xeon)."]}